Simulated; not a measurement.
{"formula": "Ni3Pt", "space_group": "I4/mmm", "property": "optical response and colour of a metal", "method": {"name": "r²SCAN", "program": "dft", "known_error": "In our tests on 21 metals, its reflectance near 633 nm missed the measured one by 4 percentage points in the median, but by 19 to 28 in copper, TiN and AuAl₂, and in an earlier test by 38 in VN."}, "notes": ["The spectrum is that of independent particles, without local fields or spin–orbit coupling. The free electrons' damping isn't calculated, but taken as 0.1 eV. The transitions between bands are smeared by 0.1 eV, and their lifetimes, which would smooth peaks and dips, are left out.", "A reflectance is a flat surface's at normal incidence, and the colour is that of its mirror reflection in daylight. They and ε are means over polarisations. The film is free-standing and has that mean ε, and the sunlight is AM1.5G. The sphere is far smaller than the wavelength, and a value for a range is a mean over photon energy.", "These are the figures of the magnetic order that is given, and can change much with that order. The plasma energy and colour can be far off if the moments are false.", "The lowest plasmon is taken as the first energy at which ε₁ rises through zero with an ε₂ under 2, or under 5 if that zero is sharp.", "The remaining notes are on the crystal's structure and ground state.", "r²SCAN can give a metal moments that are too large, or that the real one lacks, and can choose the wrong order."], "structure": {"cell": {"a": 3.629, "c": 7.211}, "sites": [["Ni", "2a", 0, 0, 0], ["Ni", "4d", 0, 0.5, 0.25], ["Pt", "2b", 0, 0, 0.5]], "relaxed_in": "r²SCAN", "starting_structure": "a calculated one from the Materials Project"}, "values": {"unscreened_plasma_energy_of_free_electrons_eV": 6.34, "least_unscreened_plasma_energy_over_polarisations_eV": 6.14, "polarisation_of_plasmon_and_onset": "none, as they are those of the mean ε", "lowest_plasmon_eV": null, "interband_onset_eV": null, "reflectance_percent": {"450 nm": 70, "550 nm": 69, "633 nm": 69, "650 nm": 70}, "permittivity_at_633_nm": {"ε1": -14, "ε2": 24}, "interband_ε2": {"0.5 eV": 84, "0.75 eV": 38, "1 eV": 35, "1.25 eV": 37, "1.5 eV": 34, "2 eV": 24, "3 eV": 10, "5 eV": 5.3}, "plasmonic_quality_−ε1/ε2_at_633_nm": 0.57, "colour_CIELAB": {"L*": 87, "a*": 0, "b*": -1, "C*": 1}, "sunlight_absorbed_by_an_opaque_piece_percent": 27, "daylight_through_a_10_nm_film_percent": 17, "width_of_hyperbolic_range_eV": 0.0, "absorption_of_a_small_sphere_in_water_um2_per_um3": {"400 to 700 nm": 13, "700 to 1350 nm": 3.3}, "mean_interband_ε2_from_800_to_2500_nm": 40}, "ground_state": {"method": "r²SCAN", "program": "dft", "energy_above_hull_meV_per_atom": 0, "magnetic_order": "ferromagnetic"}, "notes_on_the_results": {"notes": ["The free electrons' plasma energy is 6.34 eV (6.4 across c and 6.1 along c). The mean ε₁ first rises through zero at 7.83 eV, but with an ε₂ of 2.9 that is too damped to count as a plasmon. With such a loss a zero counts only if its width is under a fifth of its energy, and this one's width is 3.06 eV. The mean ε has no plasmon up to 24 eV.", "The mean ε₂ of the transitions between bands is already over 1 at 0.3 eV, the lowest energy that is looked at, so no onset is given.", "The absorption of a small sphere of it in water has no strong, clear peak between 0.5 and 5 eV, but rises to 98 μm² per μm³ by 5 eV. The sphere's plasmon needs ε₁ near −3.5 and a small ε₂.", "From 7.70 eV to 7.92 eV, ε₁ is negative for one polarisation and positive for another. But to count as hyperbolic it has to be larger in size than ε₂ in both, and no such range is 0.05 eV wide. Within that stretch it comes nearest at 7.79 eV, where ε is −0.24 + 2.9i across c and 0.23 + 2.9i along c."]}, "run_times": {"this_property": ["r²SCAN single point with independent-particle optics (4 atoms, 4,500 k-points, 37 empty bands, spin-polarised): 18 min on 4 vCPUs (AMD EPYC)."]}}